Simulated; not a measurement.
{"formula": "Ho3CuGeS7", "space_group": "P6_3", "property": "lattice thermal conductivity", "of": {"temperature_K": 300}, "method": {"name": "the phonons' Boltzmann equation with three-phonon, four-phonon and isotope scattering, and wave-like tunnelling between branches, on forces from r²SCAN", "program": "Our DFT code, phono3py 4.13 and FourPhonon 1.3, with our own scripts for the force constants", "known_error": "In our test of r²SCAN near 300 K on 44 crystals that are bonded in three dimensions, it lay typically 13% above single crystals' measured values and 50% above polycrystals', and one in ten was off by a factor of 2."}, "notes": ["The crystal is taken as perfectly ordered, and any mixing of its elements on one kind of site, as in a solid solution, would usually lower the conductivity, and greatly if their masses differ widely.", "The conductivity is a mean over directions, for the perfect lattice as it is at 0 K, whether or not that survives to this temperature.", "The force constants were fitted to the forces in 58 randomly displaced supercells, with Born charges found by perturbation theory in our DFT code with r²SCAN.", "The strongest bonds set the cubic forces' share, which says little of a loosely held atom.", "The carriers' medians are weighted by the heat that each mode carries, and that of the free path needn't be the product of the other two. These medians follow whichever modes still carry the heat, so more scattering can raise them.", "Branches are counted from the lowest at each wavevector.", "The phonons' mesh has 225 wavevectors, and a listed mode's share of the heat is that of all its equivalent wavevectors together. The modes nearest Γ also stand for the longer waves that the mesh misses, so their shares, and those of the lowest frequencies, depend on the mesh.", "Tunnelling between branches is in the conductivity, and is left out of the shares of the heat and of the medians.", "The 4f levels of Ho, which scatter phonons and hold heat in a real crystal, are left out.", "Wavevectors q are in the reciprocal axes of the conventional cell.", "Our tests of these vibrations against measurement had no crystal with a partly filled 4f shell in the core.", "The remaining notes are on the crystal's structure and ground state.", "Ho is calculated as trivalent, with its 4f electrons held in the core, so their moment and levels are left out. Its PAW file is pslibrary's, regenerated with an added f projector that was set by agreement with VASP.", "r²SCAN puts Cu's and Ag's filled d levels too high, so such a compound's gap is typically 0.6 to 1.1 eV too narrow, and can close."], "structure": {"cell": {"a": 9.761, "c": 5.861}, "sites": [["Ho", "6c", 0.1385, 0.3588, 0], ["Cu", "2a", 0, 0, 0.4235], ["Ge", "2b", "1/3", "2/3", 0.5808], ["S", "2b", "1/3", "2/3", 0.2062], ["S", "6c", 0.0971, 0.5751, 0.7412], ["S", "6c", 0.1042, 0.2598, 0.4477]], "relaxed_in": "r²SCAN", "starting_structure": "a calculated one from the Materials Project"}, "values": {"conductivity_W_per_m_K": 1.9, "conductivity_by_axis_W_per_m_K": {"a": 1.8, "b": 1.8, "c": 2.1}, "isotopically_pure_conductivity_W_per_m_K": 1.9, "conductivity_in_100_nm_grains_W_per_m_K": 1.3, "conductivity_by_axis_within_one_100_nm_grain_W_per_m_K": {"a": 1.2, "b": 1.2, "c": 1.5}, "frequency_below_which_heat_is_carried_in_100_nm_grains_cm-1": {"50%": 43, "90%": 95}, "percent_of_heat_by_the_lowest_three_branches_in_100_nm_grains": 64, "lattice_thermal_diffusivity_mm2_per_s": 1.0, "isochoric_heat_capacity_MJ_per_m3_K": 1.87, "heat_carriers": {"median_free_path_nm": 37, "median_speed_km_per_s": 2.3, "median_lifetime_ps": 14, "percent_of_heat_capacity_that_carries_half_the_heat": 0.41}, "frequency_below_which_heat_is_carried_cm-1": {"50%": 37, "90%": 73}, "percent_of_heat_by_frequency_cm-1": {"0 to 40": 57, "40 to 60": 23, "60 to 80": 12, "80 to 100": 3, "100 to 120": 2, "over 120": 4}, "percent_of_heat_by_branch": {"1": 24, "2": 23, "3": 27, "4": 5, "5": 4, "6": 3, "7 to 72": 14}, "modes_that_carry_the_most_heat": [{"branch": 3, "at": "q = (1/5, 0, 0)", "equivalent_wavevectors": 6, "frequency_cm-1": 37, "speed_km_per_s": 4.2, "lifetime_ps": 24, "percent_of_heat": 10.7}, {"branch": 3, "at": "q = (1/5, 0, 1/9)", "equivalent_wavevectors": 12, "frequency_cm-1": 45, "speed_km_per_s": 3.9, "lifetime_ps": 14, "percent_of_heat": 8.9}, {"branch": 2, "at": "q = (1/5, 0, 1/9)", "equivalent_wavevectors": 12, "frequency_cm-1": 27, "speed_km_per_s": 2.5, "lifetime_ps": 22, "percent_of_heat": 5.7}, {"branch": 2, "at": "q = (1/5, 0, 0)", "equivalent_wavevectors": 6, "frequency_cm-1": 22, "speed_km_per_s": 2.6, "lifetime_ps": 33, "percent_of_heat": 5.6}, {"branch": 1, "at": "q = (1/5, 0, 0)", "equivalent_wavevectors": 6, "frequency_cm-1": 21, "speed_km_per_s": 2.6, "lifetime_ps": 32, "percent_of_heat": 5.5}, {"branch": 3, "at": "q = (0, 0, 1/9)", "equivalent_wavevectors": 2, "frequency_cm-1": 24, "speed_km_per_s": 3.6, "lifetime_ps": 60, "percent_of_heat": 5.3}, {"branch": 1, "at": "q = (1/5, 0, 1/9)", "equivalent_wavevectors": 12, "frequency_cm-1": 20, "speed_km_per_s": 1.9, "lifetime_ps": 31, "percent_of_heat": 4.8}, {"branch": 1, "at": "q = (1/5, 0, 2/9)", "equivalent_wavevectors": 12, "frequency_cm-1": 30, "speed_km_per_s": 2.1, "lifetime_ps": 17, "percent_of_heat": 2.4}], "heat_capacity_weighted_anharmonic_linewidth_percent_of_frequency": 2.2, "cubic_forces_at_classical_thermal_displacements_percent_of_harmonic": 17, "four_phonon_percent_of_heat_carrying_phonons_scattering": 7, "tunnelling_percent_of_conductivity": 10}, "ground_state": {"method": "r²SCAN", "program": "our DFT code", "energy_above_hull_meV_per_atom": 0, "magnetic_order_without_4f_moments": "none"}, "notes_on_the_results": {"notes": ["The conductivity would be 8% higher without four-phonon scattering, and unchanged in the relaxation-time approximation.", "Our own correction for the longest sound waves, which phono3py's mesh samples poorly, gives 18% of the conductivity.", "The grains' walls are taken to scatter every phonon. The conductivity in grains includes 0.19 W/(m K) of tunnelling, which was calculated again with the walls' scattering added to the modes' widths. The values by axis within one grain include tunnelling.", "Tunnelling isn't calculated again for the mean values without four-phonon scattering and with one isotope of each element, but is held at 0.19 W/(m K).", "By the fitted force constants, the lowest optical mode at Γ is 45 cm⁻¹, moving the atoms mostly perpendicular to c, with 85% of its kinetic energy on Ho and 12% on S; and the lowest mode of the waves that double the cell, at M, is 44 cm⁻¹, moving the atoms mostly perpendicular to c, with 72% of its kinetic energy on Ho and 18% on S. A mode can be low because its atoms are heavy, so these shares needn't show which atom is held most loosely.", "A separate calculation of its harmonic spectrum, by frozen waves, found no imaginary mode at its own wavevectors."]}, "run_times": {"this_property": ["Drawing of randomly displaced supercells: 2 s on 4 vCPUs (AMD EPYC).", "Our DFT code, r²SCAN single point, 62 runs: from 12 s (72 atoms, 3 k-points) to 73 s (120 atoms, 9 k-points) on 16 vCPUs (AMD EPYC), summing to 33 min.", "Our DFT code, r²SCAN DFPT permittivity and Born charges with their ground state (24 atoms, 45 k-points, 288-point k-mesh for the field's response in a reduced basis): 8.6 min on 16 vCPUs (AMD EPYC).", "phono3py and FourPhonon, phonon Boltzmann transport with three-phonon scattering and randomly sampled four-phonon processes, after a fit of force constants to given forces (24 atoms, 225 three-phonon q-points): 3.6 min on 16 vCPUs (AMD EPYC).", "Together these used 12 vCPU-hours."]}}